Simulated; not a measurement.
{"material": "Pca2₁ HfO₂(110) on Im-3m Fe(110)", "what": "A dielectric film's permittivity, and the inverse capacitance of its ideal interface, calculated in r²SCAN+rVV10", "check_against_measurements": "The interface capacitance from this method failed its check against measurements, so it is only an ideal, abrupt interface's and shouldn't be taken for a real device's. On six measured capacitors it did worse than guessing, being about 60 m²/F too low for two of amorphous Al₂O₃, for which sapphire stood in, and from 7 too low to 9 too high for the others. The permittivities were far better than guessing, but also missed the bars that were set beforehand: the static one through a few crystals with soft modes, and the electronic one narrowly.", "cell": {"method": "Both lattices are from r²SCAN+rVV10 in VASP, and the electrode is strained to fit the film. This is the pair's smallest fit, whose faces needn't be those that would grow. The learned potential PET-MAD, with D3's dispersion, relaxed 32 placings and chose the endings and how the two lie. The potential has no spin, so it held the electrode rigid, with stand-ins for any Fe or Co. r²SCAN+rVV10 in our DFT code then relaxed the stack to 0.01 eV/Å, within any symmetry that it nearly had, and with the electrode's last 3 Å held where that potential left it. In DFT the electrode started as a ferromagnet. It wasn't searched for unstable modes, and nothing tests whether the two would react.", "film": {"bulk_lattice_lengths_A": [5.223, 5.015, 5.037], "atoms": 72, "thickness_between_outer_atoms_A": 20.4, "plane_at_the_interface_before_relaxing": "2 Hf and 3 O"}, "electrode": {"bulk_lattice_lengths_A": [2.855, 2.855, 2.855], "atoms": 30, "thickness_between_outer_atoms_A": 8.0, "plane_at_the_interface_before_relaxing": "6 Fe", "strain_in_the_plane": "+3.5% and +1.9%"}, "shortest_distance_across": "1.96 Å, from the electrode's Fe to the film's O"}, "definitions": "The permittivity is along the film's normal. For a film of thickness t, 1/C per area is t/(ε ε₀) plus this one interface's inverse capacitance, and a capacitor's other interface adds its own. t counts from where the film would begin if all its atoms had the density of its middle, and each Å by which that plane is moved into the film adds 11.29/ε m²/F. A negative value only means that the film acts thinner than t. The added oxide thickness is the same quantity in Å of SiO₂. The electrode's imperfect screening is included. A small part of that, the Fermi level's rise within its bands, was worked out from its levels outside the program. Here t counts from 1.09 Å above the electrode's highest atom. Our DFT code's own output counts t from the input's dielectric_boundary, midway between the two sides, and lacks that small part, so it prints another value.", "with_relaxed_ions": {"method": "r²SCAN+rVV10, on 5×4 k-points with 0.15 eV of Gaussian smearing. A charged sheet over the film draws in 3×10¹² electrons per cm², and the values come from a straight line through the potential's change in the film. The ions relax in its field, at 0 K, with the film free along its normal and in shear but clamped in its plane. Constant forces cancel those that the first relaxation left.", "program": "Our DFT code (PAW, 500 eV)", "known_error": "The permittivity was a median of 4% from measurements at room temperature, on 39 crystals, but four of the five measured above 30 came out 18 to 110% too high. The inverse capacitance failed its check, and in trials on about 40 stacks a thicker film, a tighter relaxation or an electrode's finer k-mesh moved it by up to 0.8 m²/F, but for one that then fell into another structure.", "moment_of_the_cell_bohr_magnetons": 82.6, "errors_from_the_lines_bend_and_any_leak_alone": {"permittivity": 0.1, "inverse_capacitance_m2_per_F": 0.04}, "static_permittivity": 20.9, "inverse_interface_capacitance_m2_per_F": -0.1, "added_oxide_thickness_A": 0.0}, "with_frozen_ions": {"method": "r²SCAN+rVV10, on 5×4 k-points with 0.15 eV of Gaussian smearing. A charged sheet over the film draws in 3×10¹² electrons per cm², and the values come from a straight line through the potential's change in the film. The ions are frozen.", "program": "Our DFT code (PAW, 500 eV)", "known_error": "The permittivity was 5% too high on average, against 36 measured crystals. This inverse capacitance wasn't compared with measurements. A k-mesh twice as fine moved it by up to 0.3 m²/F on ten electrodes. VASP repeated it within 0.5 on five of the six stacks that had a value in both codes.", "moment_of_the_cell_bohr_magnetons": 82.6, "errors_from_the_lines_bend_and_any_leak_alone": {"permittivity": 0.01, "inverse_capacitance_m2_per_F": 0.06}, "electronic_permittivity": 4.78, "inverse_interface_capacitance_m2_per_F": -0.7, "added_oxide_thickness_A": -0.2}, "bulk_crystal": {"method": "The dielectric response of the film's bulk crystal in r²SCAN+rVV10, along the film's normal, at 0 K and in a fixed cell", "program": "our DFT code", "known_error": "Against measurements, the electronic value was 5% too high on average (41 crystals). The static one was a median of 5% off (43), but up to 60% too high where a mode is soft, and over three times too high in rutile.", "pressure_at_this_lattice_GPa": 0.8, "static_permittivity": 20.6, "electronic_permittivity": 4.78}, "structure": {"about": "As relaxed above. The first 72 atoms are the film's.", "cell_in_the_plane_A": [[5.037, 0.0], [0.0, 7.24]], "symbols": "O O O Hf Hf O O Hf Hf O O O O O O Hf Hf O O Hf Hf O O O O O O Hf Hf O O Hf Hf O O O O O O Hf Hf O O Hf Hf O O O O O O Hf Hf O O Hf Hf O O O O O O Hf Hf O O Hf Hf O O O Fe Fe Fe Fe Fe Fe Fe Fe Fe Fe Fe Fe Fe Fe Fe Fe Fe Fe Fe Fe Fe Fe Fe Fe Fe Fe Fe Fe Fe Fe", "positions_A": "1.53 6.64 36.13; 3.72 3.78 36.10; 4.14 6.55 35.95; 0.34 0.98 35.69; 5.29 4.89 35.66; 1.16 2.88 35.58; 3.57 1.39 34.81; 2.84 6.67 34.38; 2.87 3.22 34.36; 1.59 4.99 34.03; 1.05 0.57 33.93; 4.13 4.94 33.92; 1.59 2.85 32.56; 3.54 0.02 32.51; 4.11 2.76 32.44; 0.35 4.55 32.25; 5.34 1.10 32.09; 1.01 6.38 31.64; 3.54 4.87 31.21; 2.85 2.94 30.73; 2.84 6.67 30.60; 1.58 1.27 30.41; 1.02 3.97 30.35; 4.10 1.15 30.32; 1.58 6.33 28.92; 3.52 3.49 28.88; 4.10 6.22 28.80; 0.32 0.80 28.64; 0.32 4.54 28.52; 1.00 2.60 28.01; 3.52 1.10 27.59; 2.84 6.40 27.08; 2.84 2.90 26.96; 1.58 4.73 26.80; 1.00 0.21 26.73; 4.10 4.61 26.70; 1.58 2.56 25.29; 3.52 -0.28 25.26; 4.10 2.44 25.18; 0.32 4.27 25.03; 0.32 0.77 24.90; 1.00 6.07 24.39; 3.52 4.57 23.98; 2.84 2.63 23.46; 2.84 6.37 23.33; 1.58 0.95 23.18; 1.00 3.68 23.11; 4.10 0.84 23.07; 1.58 6.02 21.67; 3.52 3.20 21.64; 4.10 5.91 21.57; 0.32 0.49 21.40; 0.33 4.24 21.27; 1.00 2.29 20.77; 3.51 0.80 20.37; 2.84 6.09 19.86; 2.84 2.61 19.74; 1.58 4.43 19.54; 1.01 -0.10 19.47; 4.11 4.32 19.45; 1.55 2.28 18.05; 3.55 6.63 18.03; 4.09 2.13 18.03; 5.32 3.96 17.73; 0.29 0.47 17.64; 0.96 5.73 17.05; 3.49 4.24 16.74; 2.78 2.29 16.34; 2.81 6.10 16.14; 1.57 0.63 16.02; 0.95 3.27 15.72; 4.03 0.64 15.89; 3.90 0.82 6.00; 3.06 2.03 7.96; 3.88 0.83 9.94; 3.06 2.03 11.96; 3.94 0.77 13.93; 4.74 3.23 6.00; 3.90 4.44 7.96; 4.77 3.22 9.93; 3.95 4.37 11.86; 4.72 3.33 14.04; 0.54 5.65 6.00; 4.74 6.85 7.96; 0.54 5.65 9.91; 4.74 6.86 11.88; 0.57 5.65 13.81; 1.38 0.82 6.00; 0.54 2.03 7.96; 1.35 0.85 9.93; 0.54 2.03 11.99; 1.46 0.72 13.97; 2.22 3.23 6.00; 1.38 4.44 7.96; 2.24 3.22 9.94; 1.40 4.45 11.86; 2.19 3.35 13.86; 3.06 5.65 6.00; 2.22 6.85 7.96; 3.06 5.65 9.92; 2.19 6.92 11.84; 3.07 5.67 13.58"}, "run_times": ["structure search with the learned potential PET-MAD and D3 (102 atoms): 239 s on 16 vCPUs (AMD EPYC).", "r²SCAN+rVV10 relaxation of the stack in our DFT code (102 atoms): 1,087 s on 32 vCPUs (AMD EPYC).", "r²SCAN+rVV10 gating of the stack with frozen ions in our DFT code (102 atoms): 1,142 s on 32 vCPUs (AMD EPYC).", "r²SCAN+rVV10 gating of the stack with relaxed ions in our DFT code (102 atoms): 2,129 s on 60 vCPUs (AMD EPYC).", "r²SCAN+rVV10 dielectric response of the bulk crystal in our DFT code (12 atoms): 57 s on 16 vCPUs (AMD EPYC)."]}